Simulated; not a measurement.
{"formula": "Zr4InC2Bi", "space_group": "P-6m2", "property": "electric field gradients and quadrupole couplings", "method": {"name": "r²SCAN", "program": "dft", "known_error": "In our tests on 74 crystals, 83 quadrupole couplings of various elements lay typically 10% from the measured ones, and within 25% four times in five, though small ones can be far off."}, "notes": ["The gradients are for atoms at rest. Vzz is the tensor's principal value of largest size. A coupling is the size of eQVzz/h, for the isotope's tabulated quadrupole moment Q (Stone, IAEA, INDC(NDS)-0833, 2021, and for Bi arXiv:2503.19488). A site's number counts its element's sites in the structure's order. The gradients are calculated with harder PAW data than usual, which can change the gradients at elements other than Bi by about a tenth.", "Spin–orbit coupling is left out, which can move the gradients at and beside In and Bi. In our tests it moved some heavy elements' by next to nothing, and Bi's in Bi₂Se₃ by over half.", "At Zr1, Zr2, In and C, a coarser mesh of k-points may change the gradient by up to a quarter, or by 0.04 × 10²¹ V/m² where it is small."], "structure": {"cell": {"a": 3.411, "c": 14.766}, "sites": [["Zr", "2g", 0, 0, 0.3344], ["Zr", "2h", "1/3", "2/3", 0.169], ["In", "1a", 0, 0, 0], ["C", "2i", "2/3", "1/3", 0.2517], ["Bi", "1d", "1/3", "2/3", 0.5]], "relaxed_in": "r²SCAN", "starting_structure": "a calculated one from the Open Quantum Materials Database"}, "values": {"sites": {"Zr1": {"Vzz_1e21_V_per_m2": 4.03, "asymmetry": 0.0, "isotope": "91Zr", "quadrupole_coupling_size_MHz": 17.2, "highest_NQR_line_MHz": 5.15}, "Zr2": {"Vzz_1e21_V_per_m2": 4.65, "asymmetry": 0.0, "isotope": "91Zr", "quadrupole_coupling_size_MHz": 19.8, "highest_NQR_line_MHz": 5.94}, "In": {"Vzz_1e21_V_per_m2": -29.3, "asymmetry": 0.0, "isotope": "115In", "quadrupole_coupling_size_MHz": 548, "highest_NQR_line_MHz": 91.3}, "C": {"Vzz_1e21_V_per_m2": 0.16, "asymmetry": 0.0}, "Bi": {"Vzz_1e21_V_per_m2": -54.6, "asymmetry": 0.0, "Vzz_axis": "along c", "isotope": "209Bi", "quadrupole_coupling_size_MHz": 557, "highest_NQR_line_MHz": 92.8}}}, "ground_state": {"method": "r²SCAN", "program": "dft", "energy_above_hull_meV_per_atom": 17, "magnetic_order": "none"}, "notes_on_the_results": {"notes": ["By Löwdin's projections, Bi's p orbital along the axis of Vzz holds 1.35 electrons, and the two across it 1.08 each on average. These counts move charge from anions to cations, so they compare only between sites with like neighbours, and to about 0.03 electron. In our tests such counts followed large changes of a gradient, but not always those of about 10%."]}, "run_times": {"this_property": ["r²SCAN single point with electric field gradients (8 atoms, 3,456 k-points, 800 eV cutoff): 48 s on 16 vCPUs (AMD EPYC).", "r²SCAN single point with electric field gradients (8 atoms, 1,805 k-points, 800 eV cutoff): 70 s on 4 vCPUs (AMD EPYC).", "r²SCAN single point (8 atoms, 900 k-points): 24 s on 4 vCPUs (AMD EPYC).", "Together these used 19 vCPU-minutes."]}}